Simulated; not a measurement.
{"series": "Ions by the loss of OiPr from BClₙ(OiPr), in the gas", "what_changes": "the number of Cl ligands, n", "about": "These values are gathered from the members' own records, and the series may have further members that aren't given here. A pair of members is compared in the methods that have both. The methods disagree on it if two put it in opposite orders, each by more than any stated margin, and it's otherwise too close to tell if one is within that margin. Signs are counted likewise. A percentage is null where the mean size is within the margin. Agreement between methods doesn't show that they're right.", "quantities": [{"quantity": "the threshold at 0 K of dissociative attachment, with the electron on what is lost, in eV", "methods_and_checks": ["A threshold is the least energy that an electron has to bring for the parts at rest, with no barrier or resonance calculated, and a negative one means that the step gives out energy. Single points in PySCF, in a triple-zeta basis with diffuse functions (quadruple zeta for CCSD(T)), on ωB97X-D3(BJ) structures, with a shared spin–orbit shift and, unless the value is vertical, zero-point energy. A member may never have been made. Each ion has the lowest form that any start reached. Other isomers weren't searched for, and may lie lower. Thresholds of attachment aren't checked against measurements."], "members": [{"member": "e⁻ + B(OiPr) → B + OiPr⁻", "ωB97M-V": 4.68, "PBE0-D3(BJ)": 4.58, "r²SCAN-D4": 4.47, "B2GP-PLYP-D3(BJ)": 4.54, "CCSD(T)": 4.46}, {"member": "e⁻ + BCl(OiPr) → BCl + OiPr⁻", "ωB97M-V": 2.38, "PBE0-D3(BJ)": 2.75, "r²SCAN-D4": 2.76, "B2GP-PLYP-D3(BJ)": 2.58, "CCSD(T)": 2.3}, {"member": "e⁻ + BCl2(OiPr) → BCl2 + OiPr⁻", "ωB97M-V": 4.24, "PBE0-D3(BJ)": 4.05, "r²SCAN-D4": 3.87, "B2GP-PLYP-D3(BJ)": 4.13, "CCSD(T)": 4.14}], "agreement": {"margin": 0.05, "all methods": {"on_each_member's_sign": {"agree": 3, "disagree": 0}, "on_each_pair's_order": {"agree": 3, "disagree": 0}}, "PBE0-D3(BJ) against ωB97M-V": {"on_each_member's_sign": {"agree": 3, "disagree": 0}, "on_each_pair's_order": {"agree": 3, "disagree": 0}, "mean_difference": 0.0267, "mean_absolute_difference_as_percent_of_the_mean_size": 5.8, "mean_absolute_difference_in_changes_between_members_as_percent_of_their_mean_size": 24.3}, "r²SCAN-D4 against ωB97M-V": {"on_each_member's_sign": {"agree": 3, "disagree": 0}, "on_each_pair's_order": {"agree": 3, "disagree": 0}, "mean_difference": -0.0667, "mean_absolute_difference_as_percent_of_the_mean_size": 8.5, "mean_absolute_difference_in_changes_between_members_as_percent_of_their_mean_size": 32.6}, "B2GP-PLYP-D3(BJ) against ωB97M-V": {"on_each_member's_sign": {"agree": 3, "disagree": 0}, "on_each_pair's_order": {"agree": 3, "disagree": 0}, "mean_difference": -0.0167, "mean_absolute_difference_as_percent_of_the_mean_size": 4.0, "mean_absolute_difference_in_changes_between_members_as_percent_of_their_mean_size": 14.8}, "CCSD(T) against ωB97M-V": {"on_each_member's_sign": {"agree": 3, "disagree": 0}, "on_each_pair's_order": {"agree": 3, "disagree": 0}, "mean_difference": -0.133, "mean_absolute_difference_as_percent_of_the_mean_size": 3.5, "mean_absolute_difference_in_changes_between_members_as_percent_of_their_mean_size": 6.1}}}, {"quantity": "the threshold at 0 K of dissociative ionisation, in eV", "methods_and_checks": ["A threshold is the least energy that an electron has to bring for the parts at rest, with no barrier or resonance calculated, and a negative one means that the step gives out energy. Single points in PySCF, in a triple-zeta basis with diffuse functions (quadruple zeta for CCSD(T)), on ωB97X-D3(BJ) structures, with a shared spin–orbit shift and, unless the value is vertical, zero-point energy. A member may never have been made. Each ion has the lowest form that any start reached. Other isomers weren't searched for, and may lie lower. The check that follows covers only the members that are marked as within it. On 16 measured thresholds of dissociative ionisation (of halomethanes, three hydrides and three carbonyls), ωB97M-V is off by a mean of 0.25 eV (2.1%), which passes the limit of 3% that was set beforehand, as do its trends."], "members": [{"member": "e⁻ + B(OiPr) → B⁺ + OiPr + 2 e⁻", "ωB97M-V": 14.65, "PBE0-D3(BJ)": 14.85, "r²SCAN-D4": 14.9, "B2GP-PLYP-D3(BJ)": 14.78, "CCSD(T)": 14.52}, {"member": "e⁻ + BCl(OiPr) → BCl⁺ + OiPr + 2 e⁻", "ωB97M-V": 14.04, "PBE0-D3(BJ)": 14.08, "r²SCAN-D4": 13.98, "B2GP-PLYP-D3(BJ)": 14.09, "CCSD(T)": 14.12}, {"member": "e⁻ + BCl2(OiPr) → BCl2⁺ + OiPr + 2 e⁻", "ωB97M-V": 13.16, "PBE0-D3(BJ)": 13.12, "r²SCAN-D4": 13.02, "B2GP-PLYP-D3(BJ)": 13.21, "CCSD(T)": 13.31}], "agreement": {"margin": 0.05, "all methods": {"on_each_member's_sign": {"agree": 3, "disagree": 0}, "on_each_pair's_order": {"agree": 3, "disagree": 0}}, "PBE0-D3(BJ) against ωB97M-V": {"on_each_member's_sign": {"agree": 3, "disagree": 0}, "on_each_pair's_order": {"agree": 3, "disagree": 0}, "mean_difference": 0.0667, "mean_absolute_difference_as_percent_of_the_mean_size": 0.7, "mean_absolute_difference_in_changes_between_members_as_percent_of_their_mean_size": 16.1}, "r²SCAN-D4 against ωB97M-V": {"on_each_member's_sign": {"agree": 3, "disagree": 0}, "on_each_pair's_order": {"agree": 3, "disagree": 0}, "mean_difference": 0.0167, "mean_absolute_difference_as_percent_of_the_mean_size": 1.1, "mean_absolute_difference_in_changes_between_members_as_percent_of_their_mean_size": 26.2}, "B2GP-PLYP-D3(BJ) against ωB97M-V": {"on_each_member's_sign": {"agree": 3, "disagree": 0}, "on_each_pair's_order": {"agree": 3, "disagree": 0}, "mean_difference": 0.0767, "mean_absolute_difference_as_percent_of_the_mean_size": 0.5, "mean_absolute_difference_in_changes_between_members_as_percent_of_their_mean_size": 5.4}, "CCSD(T) against ωB97M-V": {"on_each_member's_sign": {"agree": 3, "disagree": 0}, "on_each_pair's_order": {"agree": 3, "disagree": 0}, "mean_difference": 0.0333, "mean_absolute_difference_as_percent_of_the_mean_size": 0.9, "mean_absolute_difference_in_changes_between_members_as_percent_of_their_mean_size": 18.8}}}, {"quantity": "the threshold at 0 K of dissociative attachment, with the electron on what remains, in eV", "methods_and_checks": ["A threshold is the least energy that an electron has to bring for the parts at rest, with no barrier or resonance calculated, and a negative one means that the step gives out energy. Single points in PySCF, in a triple-zeta basis with diffuse functions (quadruple zeta for CCSD(T)), on ωB97X-D3(BJ) structures, with a shared spin–orbit shift and, unless the value is vertical, zero-point energy. A member may never have been made. Each ion has the lowest form that any start reached. Other isomers weren't searched for, and may lie lower. Thresholds of attachment aren't checked against measurements."], "members": [{"member": "e⁻ + B(OiPr) → B⁻ + OiPr", "ωB97M-V": 6.08, "PBE0-D3(BJ)": 5.74, "r²SCAN-D4": 5.57, "B2GP-PLYP-D3(BJ)": 6.1, "CCSD(T)": 6.04}, {"member": "e⁻ + BCl(OiPr) → BCl⁻ + OiPr", "ωB97M-V": 4.23, "PBE0-D3(BJ)": 4.26, "r²SCAN-D4": 4.23, "B2GP-PLYP-D3(BJ)": 4.42, "CCSD(T)": 4.26}, {"member": "e⁻ + BCl2(OiPr) → BCl2⁻ + OiPr", "ωB97M-V": 4.53, "PBE0-D3(BJ)": 4.51, "r²SCAN-D4": 4.45, "B2GP-PLYP-D3(BJ)": 4.68, "CCSD(T)": 4.53}], "agreement": {"margin": 0.05, "all methods": {"on_each_member's_sign": {"agree": 3, "disagree": 0}, "on_each_pair's_order": {"agree": 3, "disagree": 0}}, "PBE0-D3(BJ) against ωB97M-V": {"on_each_member's_sign": {"agree": 3, "disagree": 0}, "on_each_pair's_order": {"agree": 3, "disagree": 0}, "mean_difference": -0.11, "mean_absolute_difference_as_percent_of_the_mean_size": 2.6, "mean_absolute_difference_in_changes_between_members_as_percent_of_their_mean_size": 20.0}, "r²SCAN-D4 against ωB97M-V": {"on_each_member's_sign": {"agree": 3, "disagree": 0}, "on_each_pair's_order": {"agree": 3, "disagree": 0}, "mean_difference": -0.197, "mean_absolute_difference_as_percent_of_the_mean_size": 4.0, "mean_absolute_difference_in_changes_between_members_as_percent_of_their_mean_size": 27.6}, "B2GP-PLYP-D3(BJ) against ωB97M-V": {"on_each_member's_sign": {"agree": 3, "disagree": 0}, "on_each_pair's_order": {"agree": 3, "disagree": 0}, "mean_difference": 0.12, "mean_absolute_difference_as_percent_of_the_mean_size": 2.4, "mean_absolute_difference_in_changes_between_members_as_percent_of_their_mean_size": 9.2}, "CCSD(T) against ωB97M-V": {"on_each_member's_sign": {"agree": 3, "disagree": 0}, "on_each_pair's_order": {"agree": 3, "disagree": 0}, "mean_difference": -0.00333, "mean_absolute_difference_as_percent_of_the_mean_size": 0.5, "mean_absolute_difference_in_changes_between_members_as_percent_of_their_mean_size": 3.8}}}]}